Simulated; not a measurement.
{"formula": "BaCa2RuO5", "space_group": "Immm", "property": "magnetocrystalline anisotropy and orbital moments", "method": {"name": "r²SCAN with spin–orbit coupling, by second variation with a local stand-in for r²SCAN's exchange–correlation kernel in the spins' response", "program": "dft", "known_error": "On 20 ferromagnetic metals in our tests, given their measured structures and orders, it had the measured easy direction for 15 and the anisotropy constant within a factor of two for 10, but another order can reverse its sign."}, "notes": ["These values belong to the calculated collinear order, which may well not be the real one, and another order would have others.", "The finest k-mesh has 1,800 points, with 141 empty bands and a smearing of 0.1 eV.", "In the calculated order, spins are parallel out to 3.87 Å, and opposed in all of the Ru–Ru pairs at 5.80 Å and in half at 6.57 Å. The real crystal's pattern can be another.", "An element's sites are numbered as they come in the structure.", "The remaining notes are on the crystal's structure and ground state.", "Without a U, r²SCAN can turn an insulating oxide or halide with moments into a metal.", "r²SCAN can give a metal moments that are too large, or that the real one lacks, and can choose the wrong order."], "caution": "The crystal's structure or ground state is in some doubt; see the notes after the results.", "values": {"anisotropy_constant_MJ_per_m3": null}, "structure": {"cell": {"a": 3.872, "b": 5.803, "c": 11.128}, "sites": [["Ba", "2a", 0, 0, 0], ["Ca", "4j", 0.5, 0, 0.2878], ["Ru", "2c", 0.5, 0.5, 0], ["O", "2d", 0.5, 0, 0.5], ["O", "8l", 0, 0.2356, 0.3661]], "relaxed_in": "r²SCAN", "starting_structure": "a calculated one, made by putting other elements into a structure from the Materials Project or the Crystallography Open Database and relaxing it with the learned potential PET-OMat"}, "ground_state": {"method": "r²SCAN", "program": "dft", "energy_above_hull_meV_per_atom": 39, "magnetic_order": "antiferromagnetic"}, "notes_on_the_results": {"notes": ["None of the figures below is given as a value, since it is an oxide or a halide that comes out as a metal, which is often false and then spoils the anisotropy.", "Spin–orbit coupling is added to the collinear state by second variation. In r²SCAN the spin moments within atomic spheres are Ru ±1.08, O1 ±0.19, O2 ±0.06 μB.", "The easiest direction comes out as [0 1 −0.02]. Spins along a cost 0.160 meV per magnetic atom more, and along [0 0.06 1], the hardest, 0.217. The barrier between the first two is K = 0.205 MJ/m³, to within about 0.255 from the k-points and their smearing. The order has less symmetry than the crystal, and this is for the domain whose spins are reversed by the shortest step along [1 1 −1] and kept by that along [111].", "Orbital moments within atomic spheres, in second variation, with the spins along [0 1 −0.02] and then along a, and positive where parallel to the atom's spin: Ru 0.041 and −0.001; O1 0.006 and 0.003; O2 0.003 and 0.005 μB.", "The remaining notes are on the crystal's structure and ground state.", "The ground state leaves out spin–orbit coupling, which is strong on Ru, and can change or remove the moments, and with them the order and any gap."]}, "run_times": {"this_property": ["r²SCAN single point with force-theorem magnetic anisotropy, 2 runs (18 atoms, 225 k-points, spin-polarised): 71 s and 3.9 min (1,800-point k-mesh for the non-self-consistent bands) on 16 vCPUs (AMD EPYC).", "pymatgen, Ewald sums of magnetic dipoles: 1 s on 4 vCPUs (AMD EPYC).", "Together these used 81 vCPU-minutes."]}}